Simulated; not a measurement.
{"formula": "Nb2RhSe6", "space_group": "C2/m", "property": "optical response and colour of a metal", "method": {"name": "r²SCAN+rVV10", "program": "dft", "known_error": "In our tests on 21 metals, its reflectance near 633 nm missed the measured one by 4 percentage points in the median, but by 19 to 28 in copper, TiN and AuAl₂, and in an earlier test by 38 in VN."}, "notes": ["The spectrum is that of independent particles, without local fields or spin–orbit coupling. The free electrons' damping isn't calculated, but taken as 0.1 eV. The transitions between bands are smeared by 0.1 eV, and their lifetimes, which would smooth peaks and dips, are left out.", "A reflectance is a flat surface's at normal incidence, and the colour is that of its mirror reflection in daylight. They and ε are means over polarisations. The film is free-standing and has that mean ε, and the sunlight is AM1.5G. The sphere is far smaller than the wavelength, and a value for a range is a mean over photon energy.", "Local fields would change ε most for light polarised perpendicular to its layers.", "The lowest plasmon is taken as the first energy at which ε₁ rises through zero with an ε₂ under 2, or under 5 if that zero is sharp. The strongest peak of energy loss can lie far higher."], "values": {"unscreened_plasma_energy_of_free_electrons_eV": 2.37, "least_unscreened_plasma_energy_over_polarisations_eV": 0.63, "polarisation_of_plasmon_and_onset": "in the direction in which the crystal conducts best", "lowest_plasmon_eV": 7.75, "interband_onset_eV": null, "reflectance_percent": {"450 nm": 38, "550 nm": 35, "633 nm": 38, "650 nm": 39}, "permittivity_at_633_nm": {"ε1": 9.7, "ε2": 11}, "interband_ε2": {"0.5 eV": 17, "0.75 eV": 10, "1 eV": 7.3, "1.25 eV": 6.7, "1.5 eV": 7.8, "2 eV": 11, "3 eV": 10, "5 eV": 11}, "colour_CIELAB": {"L*": 67, "a*": 2, "b*": -2, "C*": 3}, "sunlight_absorbed_by_an_opaque_piece_percent": 61, "daylight_through_a_10_nm_film_percent": 39, "width_of_hyperbolic_range_eV": 0.19, "absorption_of_a_small_sphere_in_water_um2_per_um3": {"400 to 700 nm": 10, "700 to 1350 nm": 4.7}, "mean_interband_ε2_from_800_to_2500_nm": 8.8}, "structure": {"cell": {"a": 12.699, "b": 3.324, "c": 10.468, "beta": 117.01}, "sites": [["Rh", "2a", 0, 0, 0], ["Nb", "4i", 0.3228, 0, 0.7129], ["Se", "4i", 0.0035, 0, 0.2348], ["Se", "4i", 0.2145, 0, 0.1218], ["Se", "4i", 0.3393, 0, 0.4604]], "relaxed_in": "r²SCAN+rVV10", "starting_structure": "a calculated one from the Alexandria database"}, "ground_state": {"method": "r²SCAN+rVV10", "program": "dft", "energy_above_hull_meV_per_atom": 75, "magnetic_order": "none"}, "notes_on_the_results": {"notes": ["The free electrons' plasma energy is 2.37 eV (3.8 along b, 1.3 at 41° from c and 0.6 at 14° from a). The plasmon is given for light polarised in the direction in which the crystal conducts best. That polarisation's ε₁ first rises through zero at 1.08 eV, but with an ε₂ of 12 that is too damped to count as a plasmon. The lowest zero that is sharp, or has little loss, is the plasmon at 7.75 eV.", "Up to 8 eV, the mean ε₂ of the transitions between bands has local peaks of 18 at 0.5 eV, 11 at 1.9 eV and 13 at 3.8 eV. For light polarised in the direction in which the crystal conducts best, the ε₂ of the transitions between bands is already over 1 at 0.3 eV, the lowest energy that is looked at, so no onset is given. A clear window, in which it stays under 1 just above the plasmon, is looked for only where the plasmon lies under 5 eV.", "At 633 nm, by axis, ε is 5.3 + 11i along b, 11 + 8.8i at 20° from c and 12 + 13i at 47° from a. Depending on the polarisation, the reflectance runs from 34 to 44%, a contrast of 10 points.", "The absorption of a small sphere of it in water has no strong, clear peak between 0.5 and 5 eV, but rises to 43 μm² per μm³ by 5 eV. The sphere's plasmon needs ε₁ near −3.5 and a small ε₂.", "From 0.52 eV to 0.71 eV the crystal is hyperbolic: ε₁ is negative for one polarisation and positive for another, and in both larger in size than ε₂. The loss matters least at 0.60 eV, where ε is −30 + 24i along b and 10 + 4.2i at 7° from a. Its lower end is set by the negative ε₁, and just beyond it ε is −38 + 39i along b. Its upper end is set by the negative ε₁, and just beyond it ε is −15 + 15i along b."]}, "run_times": {"this_property": ["r²SCAN+rVV10 single point with independent-particle optics (9 atoms, 400 k-points, 141 bands, k·p interpolation between the k-points): 49 s on 16 vCPUs (AMD EPYC)."]}}